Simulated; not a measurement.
{"formula": "La3Ag5Zn6", "space_group": "Immm", "property": "Bader charges", "method": {"name": "r²SCAN, with Bader's analysis of the density", "program": "our DFT code", "known_error": "In our tests on over 100 crystals, our DFT code's and VASP's mean charges of an element differed by 0.01 e in the median, and by about 0.3 e at most, in perchlorates, where our DFT code's match a calculation with all the electrons."}, "notes": ["Sites are numbered by element in the order of the structure's list, and are given only where an element's atoms differ by 0.05 e or more.", "A Bader charge is not an oxidation state: in a salt it's usually smaller, and in an alloy it also counts how the atoms share the space.", "Our own script averages the atoms' charges, and gives any maximum of the density on a bond between two like atoms of a non-metal or metalloid to those atoms.", "Electrons between the atoms, as in an electride, count as an atom's unless the density has a maximum there."], "values": {"mean_charges_e": {"La": 1.47, "Ag": -0.73, "Zn": -0.13}, "charges_of_unlike_sites_e": {"Ag1": -0.66, "Ag2": -0.74, "Zn1": -0.05, "Zn2": -0.17}, "mean_basin_volumes_Å3": {"La": 23.0, "Ag": 23.0, "Zn": 17.2}}, "structure": {"cell": {"a": 4.497, "b": 9.479, "c": 13.478}, "sites": [["La", "2a", 0, 0, 0], ["La", "4i", 0, 0, 0.2999], ["Ag", "2d", 0.5, 0, 0.5], ["Ag", "8l", 0, 0.3503, 0.3354], ["Zn", "4h", 0, 0.1939, 0.5], ["Zn", "8l", 0, 0.2891, 0.1275]], "relaxed_in": "r²SCAN", "starting_structure": "a calculated one from the Alexandria database"}, "ground_state": {"method": "r²SCAN", "program": "our DFT code", "energy_above_hull_meV_per_atom": 35, "magnetic_order": "none"}, "run_times": {"this_property": ["Our DFT code, r²SCAN single point with Bader charges (14 atoms, 324 k-points): 20 s on 16 vCPUs (Intel Xeon)."]}}